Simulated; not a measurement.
{"formula": "Li4GaRh3O8", "space_group": "R-3m", "property": "orbital make-up of the electronic states", "method": {"name": "r²SCAN, with Löwdin's projections of the states", "program": "our DFT code", "known_error": "In our tests on 61 crystals, our DFT code and VASP agreed within 0.05 eV on a centre and 1 point on a share nine times in ten, but another choice of orbitals often changes a share by 10 to 60% of itself, and typically moves a centre by 0.1 eV, or by 0.3 for an early metal's d and 0.7 for a metal's p."}, "notes": ["Our DFT code projects the states on free atoms' orbitals, made orthogonal by Löwdin's method, and our own script averages over energy, so counts and shares are approximate.", "A shell's centre is the mean energy of the middle 80% of its filled states, over all its element's atoms, and its marks are the means around their 10% and 90% points. Its count includes its share of the bonds, so a formally empty shell has one too.", "What a shell has below the lowest energy that is counted, as in the 2s bands of N, O and F, is left out, so its count can be short.", "Energies are from the valence-band top, and states are counted down to −12 eV, or −17 for Ga 4s. A shell may have gaps between its marks, so its centre is a mean and needn't be a level. Weight in a distant band can pull a mark far out, and the centre too.", "The shares of the highest filled and the lowest empty state are means over any states that are degenerate with them. Those within 0.3 eV can differ, since a flatter band nearby can outweigh that state.", "The rest of the states lies in shells that aren't named, such as most elements' outer s, or in no orbital, as between the atoms. Most metals' empty p shells aren't projected on, so their neighbours' counts and shares take in part of that weight.", "The remaining notes are on the crystal's structure and ground state.", "In our tests on compounds of Rh, Ir, Pd, Pt or Au with oxygen or a halogen, the gap in r²SCAN was typically 30 to 50% narrower than HSE06's, which may itself be too wide."], "structure": {"cell": {"a": 6.01, "c": 14.204}, "sites": [["Li", "3a", 0, 0, 0], ["Li", "9e", 0.5, 0, 0], ["Ga", "3b", 0, 0, 0.5], ["Rh", "9d", 0.5, 0, 0.5], ["O", "6c", 0, 0, 0.2433], ["O", "18h", 0.1621, 0.8379, 0.5761]], "relaxed_in": "r²SCAN", "starting_structure": "a calculated one from the Alexandria database"}, "values": {"filled_shells": {"Ga 4s": {"electrons_per_atom": 0.6, "centre_eV": -6.52, "lower_mark_eV": -8.0, "upper_mark_eV": -1.1}, "Ga 4p": {"electrons_per_atom": 0.7, "centre_eV": -5.72, "lower_mark_eV": -6.8, "upper_mark_eV": -2.5}, "Rh 4d": {"electrons_per_atom": 7.4, "centre_eV": -2.41, "lower_mark_eV": -6.3, "upper_mark_eV": -0.3}, "O 2p": {"electrons_per_atom": 5.0, "centre_eV": -4.39, "lower_mark_eV": -6.5, "upper_mark_eV": -1.6}}, "shares_within_0.3_eV_of_the_valence_band_top_percent": {"Rh 4d": 70, "O 2p": 28, "the rest": 2}, "shares_within_0.3_eV_of_the_conduction_band_bottom_percent": {"Rh 4d": 60, "O 2p": 24, "Ga 4p": 2, "the rest": 14}, "shares_of_the_highest_filled_state_percent": {"Rh 4d": 62, "O 2p": 37, "the rest": 1}, "shares_of_the_lowest_empty_state_percent": {"Rh 4d": 61, "O 2p": 19, "Ga 4p": 3, "the rest": 17}}, "ground_state": {"method": "r²SCAN", "program": "our DFT code", "energy_above_hull_meV_per_atom": 2, "magnetic_order": "none"}, "run_times": {"this_property": ["Our DFT code, r²SCAN single point with density of states (16 atoms, 5×5×5 k-mesh, 12×12×12 k-mesh for the density of states): 20 s on 16 vCPUs (Intel Xeon)."]}}